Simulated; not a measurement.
{"formula": "C10H11ClCuN4O", "space_group": "P-1", "property": "Bader charges", "method": {"name": "r²SCAN+rVV10, with Bader's analysis of the density", "program": "our DFT code", "known_error": "In our tests on over 100 crystals, our DFT code's and VASP's mean charges of an element differed by 0.01 e in the median, and by about 0.3 e at most, in perchlorates, where our DFT code's match a calculation with all the electrons."}, "notes": ["Sites are numbered by element in the order of the structure's list, and are given only where an element's atoms differ by 0.05 e or more.", "A Bader charge is not an oxidation state: in a salt it's usually smaller, and in an alloy it also counts how the atoms share the space.", "Our own script averages the atoms' charges, and gives any maximum of the density on a bond between two like atoms of a non-metal or metalloid to those atoms.", "The remaining notes are on the crystal's structure and ground state.", "r²SCAN binds monovalent Cu in halides too weakly against divalent Cu and the metal, by 0.3 to 0.5 eV for each Cu atom in our tests against measurement. So it makes the real CuCl, CuBr and CuI unstable, and halides with less Cu too stable.", "Without a U, the gap in r²SCAN+rVV10 of a compound with moments on an open d shell can be several times too narrow.", "r²SCAN+rVV10 can choose the wrong magnetic order, or give one to a crystal that really has none."], "values": {"mean_charges_e": {"Cu": 1.1, "C": 0.24, "O": -0.75, "N": -0.89, "H": 0.13, "Cl": -0.66}, "charges_of_unlike_sites_e": {"C1": -0.03, "C2": 0.53, "C3": -0.03, "C4": 0.44, "C5": -0.04, "C6": 0.52, "C7": -0.03, "C8": -0.03, "C9": 0.45, "C10": 0.66, "N1": -0.78, "N2": -1.33, "N3": -0.76, "N4": -0.69, "H1": 0.11, "H2": 0.1, "H3": 0.09, "H4": 0.09, "H5": 0.06, "H6": 0.09, "H7": 0.05, "H8": 0.08, "H9": 0.09, "H10": 0.07, "H11": 0.61}, "mean_basin_volumes_Å3": {"Cu": 11.2, "C": 10.4, "O": 15.9, "N": 12.0, "H": 5.9, "Cl": 31.1}}, "structure": {"cell": {"a": 8.15, "b": 8.847, "c": 9.267, "alpha": 65.45, "beta": 78.68, "gamma": 66.03}, "sites": [["Cu", "2i", 0.1957, 0.044, 0.3488], ["C", "2i", 0.0154, 0.2192, 0.8435], ["C", "2i", 0.014, 0.869, 0.2367], ["C", "2i", 0.1206, 0.7163, 0.0573], ["C", "2i", 0.1274, 0.6193, 0.7355], ["C", "2i", 0.2803, 0.7442, 0.04], ["C", "2i", 0.2964, 0.8384, 0.1211], ["C", "2i", 0.3127, 0.5638, 0.7114], ["C", "2i", 0.3163, 0.3788, 0.4446], ["C", "2i", 0.3405, 0.7153, 0.5968], ["C", "2i", 0.4984, 0.7484, 0.5098], ["O", "2i", 0.4039, 0.0527, 0.6982], ["N", "2i", 0.0505, 0.7926, 0.6422], ["N", "2i", 0.1666, 0.8984, 0.219], ["N", "2i", 0.1804, 0.8519, 0.5583], ["N", "2i", 0.4569, 0.9001, 0.3918], ["H", "2i", 0.0452, 0.5476, 0.8154], ["H", "2i", 0.0883, 0.08, 0.6833], ["H", "2i", 0.1027, 0.646, -0.0064], ["H", "2i", 0.1436, 0.2341, 0.8298], ["H", "2i", 0.2207, 0.3573, 0.5439], ["H", "2i", 0.2772, 0.3615, 0.3474], ["H", "2i", 0.3108, 0.5158, 0.4013], ["H", "2i", 0.3906, 0.6945, 0.9647], ["H", "2i", 0.4108, 0.4333, 0.7681], ["H", "2i", 0.4166, 0.8686, 0.1071], ["H", "2i", 0.4703, 0.9382, 0.7808], ["Cl", "2i", 0.2827, 0.2473, 0.1229]], "relaxed_in": "r²SCAN+rVV10", "starting_structure": "a measured one from the Crystallography Open Database"}, "ground_state": {"method": "r²SCAN+rVV10", "program": "our DFT code", "energy_above_hull_meV_per_atom": 287, "magnetic_order": "antiferromagnetic"}, "notes_on_the_results": {"notes": ["The remaining notes are on the crystal's structure and ground state.", "Its volume ends 5% smaller than in the measured structure from which it began. The calculation leaves out thermal and zero-point expansion."]}, "run_times": {"this_property": ["Our DFT code, r²SCAN+rVV10 single point with Bader charges (56 atoms, 80 k-points, spin-polarised): 4.7 min on 16 vCPUs (Intel Xeon)."]}}